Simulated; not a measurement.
{"formula": "Ge2S3", "space_group": "Pnma", "property": "point defect", "of": {"defect": "O on S's site", "site": ["S", "4c", 0.2664, 0.25, 0.709]}, "method": {"name": "r²SCAN+rVV10 supercell at one k-point, searched from several starting structures in PBEsol, corrected for its size, and set against HSE06's band edges", "program": "VASP 6.6.1, with our DFT code for the band edges and the permittivity, and pydefect 0.10.1 for the correction"}, "notes": ["Charges from +2 to −2 were calculated, in a supercell of 80 atoms whose images lie 11.2 Å apart. There, at one mean-value k-point, away from Γ, VASP relaxed 19 defect structures with PBEsol, and then, with r²SCAN+rVV10, the best at each charge that the defect held. A relaxation stops, often at its first step in the second functional, once it is predicted to gain under 4 meV more in the first or 8 meV in the second, and that gain is counted. One that runs out of steps may have up to 50 meV left. The size correction (after Kumagai and Oba) uses a static permittivity of 13 to 21 by axis. Of three sites it is on the one that is lowest at a charge of 0, by 0.08 and 0.17 eV in PBEsol. Its other charges were started only there, and on another site its levels may differ.", "An electron that might trap itself beside it wasn't sought. Only the nearest neighbours are listed, so longer bonds may be left out."], "caution": "Some of these results are doubtful; see the notes after them.", "values": {"host_band_gap_eV": 0.99, "stable_charges": [0], "transition_levels": [], "formation_energy_with_fermi_level_at_valence_band_top_eV": {"0": 0.62}, "formation_energy_with_fermi_level_in_mid_gap_eV": 0.62, "growth_for_these_energies": {"favours_the_defect": "most", "chemical_potentials_from_elements_at_0_K_eV": {"O": -2.85, "S": -0.6}, "in_equilibrium_with": ["the phases into which the crystal would decompose, in its place", "solid GeS₂ from the Materials Project", "solid GeO₂ from the Materials Project"]}}, "structure": {"cell": {"a": 8.741, "b": 3.472, "c": 13.639}, "sites": [["Ge", "4c", 0.0546, 0.25, 0.1631], ["Ge", "4c", 0.1523, 0.25, 0.5518], ["S", "4c", 0.025, 0.25, 0.3962], ["S", "4c", 0.1759, 0.25, -0.0011], ["S", "4c", 0.2664, 0.25, 0.709]], "relaxed_in": "r²SCAN+rVV10", "starting_structure": "a guess, made by putting other elements into another crystal's structure, and relaxing or resizing it with learned potentials"}, "ground_state": {"method": "r²SCAN+rVV10", "program": "our DFT code", "energy_above_hull_meV_per_atom": 83, "magnetic_order": "none"}, "notes_on_the_results": {"notes": ["Aligned by the mean electrostatic potential, HSE06's valence-band top lies 0.24 eV below r²SCAN+rVV10's, and its conduction-band bottom 0.23 eV above r²SCAN+rVV10's, whose gap is 0.52 eV with the supercell's settings. Unless it is said below, a deep level stays put while those edges move, so its depth changes by that edge's shift.", "The defect is neutral at every Fermi level, with no level in the gap.", "At a charge of 0, it has 3 Ge at 1.94 to 2.00 Å, where S had 3 Ge at 2.37 to 2.42 Å, and lies 0.7 Å off the site.", "These energies put the crystal 83 meV per atom above its competing phases of other formulas, so it is taken as level with them, which narrows the chemical potentials' range or fixes them.", "With the Fermi level at the valence-band top, the formation energy is 2.06 eV at a charge of +2. By these runs that charge is never stable, and in a larger cell the defect may not keep it.", "O₂ is taken as no richer than at 1000 K and 1 bar, and all else is at 0 K. No growth is in equilibrium with so unstable a crystal. Its own atoms' chemical potentials are on average 0.08 eV higher than those that are used, and one element's may be many times that, which would shift the formation energies, but not the levels.", "The remaining notes are on the crystal's structure and ground state.", "At its size, the gap in r²SCAN+rVV10 is typically 20 to 40% too narrow, by our tests, and can be under half the real one."], "on_the_method": {"known_error": "This sort of defect wasn't checked systematically, but donors' levels deeper than 0.1 eV were 0.4 eV from measured ones on average, and anion vacancies' 0.6 eV; formation energies were 0.5 eV off for Schottky and Frenkel pairs, nearly all in halides, and a like calculation of neutral oxygen vacancies was 0.8 eV off."}}, "run_times": {"this_property": ["Our DFT code, r²SCAN single point, 2 runs (20 atoms): 10 s (20 k-points) and 21 s (96 k-points) on 4 vCPUs.", "Our DFT code, r²SCAN single point with band energies, 2 runs (20 atoms, 60 k-points): 8 s (bands at 26 k-points) and 14 s (bands at 85 k-points) on 16 vCPUs (AMD EPYC).", "Our DFT code, r²SCAN single point with band energies (20 atoms, 60 k-points, bands at 7 k-points): 15 s on 4 vCPUs (AMD EPYC).", "Our DFT code, HSE06 single point with band energies (20 atoms, 32 k-points, bands at 5 k-points): 3.5 min on 32 vCPUs (AMD EPYC).", "Our DFT code, r²SCAN single point with band energies (20 atoms, 72 k-points, bands at 4 k-points): 23 s on 4 vCPUs (Intel Xeon).", "Our DFT code, r²SCAN DFPT Γ-point phonons, permittivity and Born charges with their ground state (20 atoms, 96 k-points, further k-points of its own for the field's response): 1.8 min on 16 vCPUs (AMD EPYC).", "pydefect, finite-size charge corrections, 14 runs: 2 to 3 s each on 4 vCPUs, summing to 33 s.", "Its runs, timed or not, include those on the perfect crystal, and any on an element, but not those behind its hull of competing phases."]}}